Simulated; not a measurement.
{"formula": "Sc2Pt4Si3", "space_group": "Cmce", "property": "electric field gradients and quadrupole couplings", "method": {"name": "r²SCAN", "program": "dft", "known_error": "These runs use's own PAW data, which differ from the ground state's."}, "notes": ["The gradients are for atoms at rest. Vzz is the tensor's principal value of largest size. A coupling is the size of eQVzz/h, for the isotope's tabulated quadrupole moment Q (Stone, IAEA, INDC(NDS)-0833, 2021). A site's number counts its element's sites in the structure's order.", "Spin–orbit coupling is left out, which can move the gradients at and beside Pt. In our tests it moved some heavy elements' by next to nothing, and Bi's in Bi₂Se₃ by over half."], "caution": "Some of these results are doubtful; see the notes after them.", "values": {"sites": {"Sc": {"Vzz_1e21_V_per_m2": -2.04, "asymmetry": 0.3, "isotope": "45Sc", "quadrupole_coupling_size_MHz": 10.9, "highest_NQR_line_MHz": 2.31}, "Pt1": {"Vzz_1e21_V_per_m2": -10.5, "asymmetry": 0.9, "Vzz_axis": "at 79° to its shortest bond (to Si)"}, "Pt2": {"Vzz_1e21_V_per_m2": -12.5, "asymmetry": 0.84, "Vzz_axis": "at 70° to its shortest bond (to Si)"}, "Si1": {"Vzz_1e21_V_per_m2": 2.83, "asymmetry": 0.8}, "Si2": {"Vzz_1e21_V_per_m2": 3.17, "asymmetry": 0.02}}}, "structure": {"cell": {"a": 5.431, "b": 14.558, "c": 7.166}, "sites": [["Sc", "8f", 0, 0.1014, 0.3969], ["Pt", "8e", 0.25, 0.4368, 0.25], ["Pt", "8f", 0, 0.1797, 0.0253], ["Si", "4a", 0, 0, 0], ["Si", "8e", 0.25, 0.2649, 0.25]], "relaxed_in": "r²SCAN", "starting_structure": "a calculated one from the Alexandria database"}, "ground_state": {"method": "r²SCAN", "program": "dft", "energy_above_hull_meV_per_atom": 74, "magnetic_order": "none"}, "notes_on_the_results": {"notes": ["By Löwdin's projections in the DFT code, Pt1's d orbitals hold 8.97 electrons, and dxy + dx²−y² − (dxz + dyz)/2 − dz² is −0.02, with z along the axis of Vzz; Pt2's d orbitals hold 8.95 electrons, and dxy + dx²−y² − (dxz + dyz)/2 − dz² is +0.02, with z along the axis of Vzz. These counts move charge from anions to cations, so they compare only between sites with like neighbours, and to about 0.03 electron. A positive imbalance makes Vzz more positive, but uneven p orbitals, which aren't counted, often outweigh it.", "The gradient at Pt1 and Pt2 is what is left of large parts that cancel.", "At Sc, Si1 and Si2, a coarser mesh of k-points may change the gradient by up to a quarter, or by 0.04 × 10²¹ V/m² where it is small.", "We haven't compared a gradient at Pt1 and Pt2 with measurement, so the known error doesn't cover it.", "Where the asymmetry is near 1, Vzz's sign and axis say little."]}, "run_times": {"this_property": ["r²SCAN single point with electric field gradients (18 atoms, 756 k-points): 87 s on 4 vCPUs (Intel Xeon).", "r²SCAN single point with electric field gradients on a coarser k-mesh as a check (18 atoms, 320 k-points): 57 s on 4 vCPUs (Intel Xeon).", "r²SCAN single point (18 atoms, 320 k-points): 35 s on 16 vCPUs (Intel Xeon).", "Together these used 19 vCPU-minutes."]}}